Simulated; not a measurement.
{"formula": "Ca4NiCo3Si8O24", "space_group": "P1", "property": "orbital make-up of the electronic states", "method": {"name": "r²SCAN+U (U = 2.4 eV on Ni and 2.3 eV on Co), with Löwdin's projections of the states", "program": "our DFT code", "known_error": "In our tests on eleven compounds of Cr to Ni, VASP's U, which acts on other orbitals than our DFT code's, gave the d states 1 to 9 points more of the valence edge, in one made the lowest empty state another band's, and moved the d states' centre up by up to 0.4 eV and the anion's p down by up to 0.6 in the five where those were compared, while another choice of orbitals often changes a share by 10 to 60% of itself."}, "notes": ["Our DFT code projects the states on free atoms' orbitals, made orthogonal by Löwdin's method, and our own script averages over energy, so counts and shares are approximate.", "A shell's centre is the mean energy of the middle 80% of its filled states, over all its element's atoms, and its marks are the means around their 10% and 90% points. Its count includes its share of the bonds, so a formally empty shell has one too.", "What a shell has below the lowest energy that is counted, as in the 2s bands of N, O and F, is left out, so its count can be short.", "Energies are from the valence-band top, and states are counted down to −12 eV. A shell may have gaps between its marks, so its centre is a mean and needn't be a level. Weight in a distant band can pull a mark far out, and the centre too.", "The U lowers the filled states of the shell that it acts on and raises the empty ones, so these figures depend on its size.", "The shares of the highest filled and the lowest empty state are means over any states that are degenerate with them. Those within 0.3 eV can differ, since a flatter band nearby can outweigh that state.", "The rest of the states lies in shells that aren't named, such as most elements' outer s, or in no orbital, as between the atoms. Most metals' empty p shells aren't projected on, so their neighbours' counts and shares take in part of that weight.", "The empty d shell of Ca is projected on for the shares, and not for the counts.", "The d shell of Ca is wide enough to take in part of the neighbours' states, so its weight in the filled states can be too high.", "The remaining notes are on the crystal's structure and ground state.", "In our tests on oxides, the gap in r²SCAN with a U missed measured ones by 0.5 eV on average, and was about as often too wide as too narrow.", "r²SCAN+U can choose the wrong magnetic order, or give one to a crystal that really has none."], "caution": "The crystal's structure or ground state is in some doubt; see the notes after the results.", "values": {"filled_shells": {"Ni 3d": {"electrons_per_atom": 8.2, "centre_eV": -2.73, "lower_mark_eV": -5.5, "upper_mark_eV": -1.2}, "Co 3d": {"electrons_per_atom": 7.2, "centre_eV": -2.3, "lower_mark_eV": -5.2, "upper_mark_eV": -0.2}, "Si 3p": {"electrons_per_atom": 0.9, "centre_eV": -5.64, "lower_mark_eV": -8.2, "upper_mark_eV": -2.6}, "O 2p": {"electrons_per_atom": 5.2, "centre_eV": -3.88, "lower_mark_eV": -7.1, "upper_mark_eV": -1.6}}, "shares_within_0.3_eV_of_the_valence_band_top_percent": {"Co 3d": 78, "O 2p": 19, "Si 3p": 1, "the rest": 1}, "shares_within_0.3_eV_of_the_conduction_band_bottom_percent": {"Co 3d": 94, "O 2p": 3, "Ca 3d": 1, "the rest": 2}, "shares_of_the_highest_filled_state_percent": {"Co 3d": 80, "O 2p": 18, "Si 3p": 1, "the rest": 1}, "shares_of_the_lowest_empty_state_percent": {"Co 3d": 93, "O 2p": 3, "Ca 3d": 1, "Ni 3d": 1, "Si 3p": 1, "the rest": 2}}, "structure": {"cell": {"a": 5.258, "b": 6.63, "c": 13.252, "alpha": 90.74, "beta": 101.34, "gamma": 101.54}, "sites": [["Ca", "1a", 0, 0, 0], ["Ca", "1a", 0.2006, 0.4046, 0.7027], ["Ca", "1a", 0.4986, 1.0005, 0.5006], ["Ca", "1a", 0.7019, 0.4032, 0.2016], ["Ni", "1a", 0.3963, 0.7937, 0.8971], ["Co", "1a", 0.3041, 0.6094, 0.3045], ["Co", "1a", 0.8038, 0.6095, 0.8054], ["Co", "1a", 0.8964, 0.7947, 0.3975], ["Si", "1a", 0.0606, 0.5082, 0.0407], ["Si", "1a", 0.1421, 0.8975, 0.6623], ["Si", "1a", 0.235, 0.0814, 0.2536], ["Si", "1a", 0.4662, 0.3218, 0.9485], ["Si", "1a", 0.5582, 0.5078, 0.5413], ["Si", "1a", 0.6418, 0.8955, 0.1602], ["Si", "1a", 0.7327, 0.0819, 0.7548], ["Si", "1a", 0.9654, 0.3222, 0.4485], ["O", "1a", 0.0619, 0.6747, 0.9537], ["O", "1a", 0.0828, 0.5917, 0.1559], ["O", "1a", 0.1176, 0.8137, 0.547], ["O", "1a", 0.1467, 0.7322, 0.7497], ["O", "1a", 0.2331, 0.9086, 0.3372], ["O", "1a", 0.2699, 0.3331, 0.5174], ["O", "1a", 0.2897, 0.3692, 0.0361], ["O", "1a", 0.3347, 0.0909, 0.9069], ["O", "1a", 0.3673, 0.3123, 0.2948], ["O", "1a", 0.4122, 0.0336, 0.1663], ["O", "1a", 0.4294, 0.0732, 0.6855], ["O", "1a", 0.4663, 0.4975, 0.8661], ["O", "1a", 0.5565, 0.6742, 0.4545], ["O", "1a", 0.5827, 0.5902, 0.6568], ["O", "1a", 0.6171, 0.8139, 0.0446], ["O", "1a", 0.644, 0.7295, 0.2472], ["O", "1a", 0.7278, 0.9071, 0.8376], ["O", "1a", 0.7717, 0.334, 0.0167], ["O", "1a", 0.7885, 0.3701, 0.5359], ["O", "1a", 0.8326, 0.0914, 0.4073], ["O", "1a", 0.8673, 0.3122, 0.7966], ["O", "1a", 0.9104, 0.0338, 0.6677], ["O", "1a", 0.9306, 0.0702, 0.1845], ["O", "1a", 0.9674, 0.4956, 0.3652]], "relaxed_in": "r²SCAN+U (U = 2.4 eV on Ni and 2.3 eV on Co)", "starting_structure": "a calculated one from the Materials Project"}, "ground_state": {"method": "r²SCAN+U", "program": "our DFT code", "energy_above_hull_meV_per_atom": 0, "magnetic_order": "antiferromagnetic"}, "notes_on_the_results": {"notes": ["The remaining notes are on the crystal's structure and ground state.", "The electrons with a U may settle in several states, and this is the lowest that a search found in this cell."]}, "run_times": {"this_property": ["Our DFT code, r²SCAN+U single point with density of states, 2 runs (80 atoms, 45 k-points, 275-point k-mesh for the density of states, spin-polarised): 33 min each on 16 vCPUs (AMD EPYC).", "Of these, the runs added for the analysis of the shells (methods run: r²SCAN+U) used 8.8 vCPU-hours.", "Of these, the runs added for the analysis of the band edges (methods run: r²SCAN+U) used 8.9 vCPU-hours.", "A calculation may also rest on runs that weren't added for it."]}}